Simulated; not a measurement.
{"formula": "YScAu4", "space_group": "P4/mmm", "property": "phonon-limited electrical resistivity", "method": {"name": "Harmonic phonons and their coupling to the electrons by linear response in r²SCAN, without spin–orbit coupling, and then the Boltzmann equation, whose result our own script scales to the converged plasma energy", "program": "dft", "known_error": "In our tests it gave 0.35 to 1.6 times the measured resistivities of 37 compounds, and typically 0.85 times."}, "notes": ["Y and Sc are ordered here on sites with like surroundings, over which a real sample may mix them at random. The resistivity is the ordered model's. Scattering by disorder is left out, and can far outweigh the phonons', so the disordered alloy's may be many times higher.", "The mesh of phonons stands for a supercell 14 Å wide. The electrons' smearing of 0.4 eV, with which the phonons were calculated, can hide a weak charge-density wave. For the sums over the Fermi surface, the phonons and their coupling were interpolated onto a much denser mesh.", "The resistivity that is given without an axis is the inverse of the conductivity's mean over directions, the mean free path is a mean too, and the plasma energy a root mean square.", "Spin–orbit coupling is left out, which may matter with Au.", "In our tests on 20 superconductors, λ in r²SCAN was typically 1.5 times the value inferred from experiment."], "caution": "Some of these results are doubtful; see the notes after them.", "values": {"resistivity_300K_microohm_cm": 12, "resistivity_by_axis_300K_microohm_cm": {"a": 12, "c": 12}, "resistivity_rise_300K_percent_per_K": 0.35, "resistivity_77K_microohm_cm": 2.3, "resistivity_of_8nm_wire_along_best_of_three_axes_300K_microohm_cm": 28, "current_weighted_mean_free_path_300K_nm": 15, "drude_lifetime_300K_fs": 21, "electronic_thermal_conductivity_by_wiedemann_franz_300K_W_per_m_K": 62, "plasma_energy_eV": 4.4, "plasma_energy_by_axis_eV": {"a": 4.6, "c": 4.2}, "root_mean_square_fermi_speed_1e6_m_per_s": 0.66, "states_of_both_spins_at_fermi_level_per_eV_per_atom": 0.34, "electron_phonon_coupling_lambda": 0.19, "transport_electron_phonon_coupling": 0.2, "phonon_energy_below_which_half_of_the_transport_coupling_lies_meV": 9.5, "phonon_energy_below_which_half_of_the_resistivity_at_77K_lies_meV": 8.7}, "structure": {"cell": {"a": 3.634, "c": 8.902}, "sites": [["Y", "1a", 0, 0, 0], ["Sc", "1d", 0.5, 0.5, 0.5], ["Au", "2g", 0, 0, 0.342], ["Au", "2h", 0.5, 0.5, 0.1737]], "relaxed_in": "r²SCAN", "starting_structure": "a calculated one from the Open Quantum Materials Database"}, "ground_state": {"method": "r²SCAN", "program": "dft", "energy_above_hull_meV_per_atom": 16, "magnetic_order": "none"}, "notes_on_the_results": {"notes": ["In μΩ cm, the resistivity is 1207 times the transport coupling, λ_tr, over the square of the plasma energy in eV, times 0.98 for how fully 300 K excites the phonons, and times 0.98 for the rest: the current favours the states that scatter least, and the bands change within kT of the Fermi level. The rise with temperature and the value at 77 K are by Ziman's formula, which at 77 K lay 10 to 80% above the full Boltzmann equation in our tests.", "The wire is a square one along a, the best of three directions at right angles, whose walls scatter every electron diffusely. Wires in other directions may differ: in our two tests on cubic metals, they gave up to 7% more in NiAl, and about twice as much in ReO₃.", "The mean free path isn't scaled to the converged plasma energy, and its convergence with the mesh for the Fermi surface wasn't checked. With an eighth of the points on the mesh for the Fermi surface, the resistivity comes out within 1%, and the wire's differs by 1%. The full mesh's density of states is within 3% of the converged one. The phonons' own mesh wasn't refined. At q = (0, 0, 0.5), q = (0.5, 0, 0.5) and q = (0.5, 0.5, 0.5) in the reciprocal axes of the cell that is given, where a distortion would double the primitive cell, the phonons are merely interpolated, so an instability there could be missed."]}, "run_times": {"this_property": ["r²SCAN single point, 2 runs (6 atoms): 4 s (100 k-points) and 8 s (726 k-points) on 4 vCPUs (AMD EPYC).", "r²SCAN relaxation (6 atoms, 300 k-points, 4 steps): 10 s on 4 vCPUs (AMD EPYC).", "r²SCAN DFPT electron–phonon coupling with its ground state, Boltzmann resistivity and Eliashberg equations (6 atoms, 128 k-points, 16-point q-mesh, 3,456-point fine k- and q-mesh): 16 min on 16 vCPUs (AMD EPYC).", "Together these used 4.4 vCPU-hours."]}}